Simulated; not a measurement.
{"formula": "Sr3Ni4Sn4", "space_group": "I-43m", "property": "Mössbauer parameters", "of": {"nucleus": "119Sn"}, "method": {"name": "r²SCAN", "program": "dft", "known_error": "In our tests its isomer shifts missed 27 measured ones by 0.12 mm/s on average, and its splittings were typically a quarter off, and too large for tin(II)."}, "notes": ["The parameters are for atoms at rest. Velocities are for the γ ray of 23.87 keV. The splitting has the sign of eQVzz, for the excited level's tabulated quadrupole moment Q of −132 mb (Stone, IAEA, INDC(NDS)-0833, 2021).", "The hyperfine field rests on the calculated magnetic order, leaves out its orbital and dipolar parts, and isn't given as a value. At Sb in Pd₂MnSb it was 15% too large (Phys. Rev. C 13, OSTI 7362589).", "The isomer shift is against CaSnO₃ or SnO₂, from the density at the nucleus by a straight line that is fitted to the measured shifts of 27 sites. How well it ranks similar crystals hasn't been tested.", "Spin–orbit coupling is left out, which can move the gradients at and beside Sn. In our tests it moved some heavy elements' by next to nothing, and Bi's in Bi₂Se₃ by over half.", "The gradients are those of the magnetic state, whose order, uneven filling of the orbitals or slight distortion can give a site a gradient or an asymmetry that the structure's symmetry forbids.", "The remaining notes are on the crystal's structure and ground state.", "r²SCAN can give a metal moments that are too large, or that the real one lacks, and can choose the wrong order."], "structure": {"cell": {"a": 7.899}, "sites": [["Sr", "6b", 0, 0.5, 0.5], ["Ni", "8c", 0.1182, 0.1182, 0.1182], ["Sn", "8c", 0.3039, 0.3039, 0.3039]], "relaxed_in": "r²SCAN", "starting_structure": "a calculated one from the Alexandria database"}, "values": {"sites": {"Sn": {"isomer_shift_mm_per_s": 1.88, "quadrupole_splitting_mm_per_s": 1.21, "Vzz_1e21_V_per_m2": -14.6, "asymmetry": 0, "Vzz_axis": "along ⟨111⟩ (towards a neighbouring Ni)", "contact_hyperfine_field_T": null}}}, "ground_state": {"method": "r²SCAN", "program": "dft", "energy_above_hull_meV_per_atom": 50, "magnetic_order": "ferromagnetic"}, "notes_on_the_results": {"notes": ["At Sn the calculation gives a contact hyperfine field of +9.5 T, counted as positive along the crystal's net spin moment.", "By Löwdin's projections, Sn's valence shell holds 1.39 s and 3.04 p electrons, of which the p orbital along the axis of Vzz holds 1.10 electrons, and the two across it 0.97 each on average. These counts move charge from anions to cations, so they compare only between sites with like neighbours, and to about 0.03 electron. In our tests an imbalance of under 0.2 electron followed the gradient poorly. In a few test crystals an s electron was worth about +3.6 mm/s of shift, and a p electron −0.4."]}, "run_times": {"this_property": ["r²SCAN single point with electric field gradients (11 atoms, 10×10×10 k-mesh, spin-polarised): 40 s on 16 vCPUs (AMD EPYC).", "r²SCAN single point with electric field gradients (11 atoms, 8×8×8 k-mesh, spin-polarised): 80 s on 4 vCPUs (AMD EPYC).", "r²SCAN single point (11 atoms, 8×8×8 k-mesh, spin-polarised): 1.7 min on 4 vCPUs (AMD EPYC).", "Together these used 23 vCPU-minutes."]}}